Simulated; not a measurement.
{"formula": "BiBO3", "space_group": "P2_1/c", "property": "point defect", "of": {"defect": "Bi vacancy"}, "method": {"name": "HSE06 supercell at one k-point, with the atoms held where r²SCAN left them after a search in PBEsol, and corrected for its size", "program": "VASP 6.6.1, with our DFT code for the band gap and the permittivities, and pydefect 0.10.1 for the correction", "known_error": "This sort of defect wasn't checked systematically, but donors' levels deeper than 0.1 eV were 0.3 eV from measured ones on average, and anion vacancies' 0.5 eV; it binds localised holes less deeply than our study in r²SCAN, by up to 2 eV in the widest gaps."}, "notes": ["Charges from +3 to −3 were calculated, in a supercell of 80 atoms whose images lie 10.1 Å apart. There, at one mean-value k-point, away from Γ, VASP relaxed 47 defect structures with PBEsol, and then, with r²SCAN, the best at each charge that the defect held. A relaxation stops, often at its first step in the second functional, once it is predicted to gain under 4 meV more in the first or 8 meV in the second, and that gain is counted. One that runs out of steps may have up to 50 meV left. The size correction (after Kumagai and Oba) uses a static permittivity of 12 to 24 by axis.", "Only the nearest neighbours are listed, so longer bonds may be left out.", "In such a compound of Bi, HSE06's gap may be too wide as well as too narrow, and the levels' depths err with it.", "The remaining notes are on the crystal's structure and ground state.", "With spin–orbit coupling a gap in r²SCAN is usually too narrow, so it needn't be nearer the real one than the gap without."], "caution": "Some of these results are doubtful; see the notes after them.", "structure": {"cell": {"a": 6.616, "b": 5.052, "c": 8.321, "beta": 109.25}, "sites": [["Bi", "4e", 0.2414, 0.2395, 0.1237], ["B", "4e", 0.2895, 0.7472, 0.8878], ["O", "4e", 0.1651, 0.6229, 0.4663], ["O", "4e", 0.2614, 0.0223, 0.363], ["O", "4e", 0.4296, 0.615, 0.3281]], "relaxed_in": "r²SCAN", "starting_structure": "a measured one from the Crystallography Open Database"}, "values": {"host_band_gap_eV": 4.43, "stable_charges": null, "transition_levels": [{"charges": "+1/-3", "above_valence_band_eV": null, "below_conduction_band_eV": null}]}, "ground_state": {"method": "r²SCAN", "program": "our DFT code", "energy_above_hull_meV_per_atom": 0, "magnetic_order": "none"}, "notes_on_the_results": {"notes": ["VASP then ran HSE06 on five of the defect's structures and on the perfect cell, with the atoms held. Those are the states that were stable in r²SCAN or might become so, and the hybrid hasn't tested any other charge. The valence-band top is the perfect cell's highest level, moved by r²SCAN's step from its k-point to the true top, and the gap of 4.4 eV is HSE06's by our DFT code. These values leave out spin–orbit coupling, which narrows the ground state's gap by 0.46 eV.", "As the Fermi level rises through the gap, the defect's charge seems to go from +1 to −3. (+1/−3) isn't settled: at a charge of −1, a further hole may well be held like the one before it, but this method can't show by how much. The charge of +1 may not be stable at all, since the state at a charge of −1 may lie lower.", "Counting from the valence-band top, the study from r²SCAN's energies, in the same gap, has (+1/−2) unsettled at 0.56 eV; (−2/−3) at 1.33 eV. That study's energy at a charge of −2 isn't plain r²SCAN's, whose self-interaction tends to spread a carrier. The trapped hole's energy is taken from its orbital, as calculated in the same structure without that carrier. Not all of that study's levels are settled.", "At a charge of −3, one O atom nearby moves 1.3 Å away from the site, and then has 1 B at 1.35 Å. At a charge of +1, one O atom nearby moves 2.6 Å, into the empty site, and then has 2 O at 1.45 Å.", "At a charge of +2, HSE06 leaves a force of 1.2 eV/Å, net of any in the perfect cell, on an atom of a localised state that misses being stable by 0.35 eV, so that state might gain up to some tenths of an eV by relaxing. With self-interaction taken out, the study in r²SCAN traps a hole 1.33 eV from the valence-band top, at a charge of −2. Methods can differ by half an eV or more on such a carrier, even on one structure.", "At a charge of −1 at least one starting structure didn't settle, or rearranged the whole cell, and is left out. At a charge of −1 or above, the vacancy's holes can bond the anions around it in many ways. So further starting structures brought those anions together, or moved one towards the empty site. The most promising new structures, if any, were also relaxed in r²SCAN, and count where it finds them clearly lower. A still lower one isn't ruled out.", "These further numbers aren't settled. By HSE06's own states, at +2, +1, 0, −2 and −3, (+1/−3) lies 0.87 eV above the valence-band top.", "The remaining notes are on the crystal's structure and ground state.", "Without spin–orbit coupling, a wide gap in r²SCAN of an oxide of Bi is typically within about 10% of the measured edge of absorption."]}, "run_times": {"this_property": ["Our DFT code, r²SCAN single point, 2 runs (20 atoms): 7 s (36 k-points) and 19 s (150 k-points) on 4 vCPUs.", "Our DFT code, HSE06 single point with band energies (20 atoms, 24 k-points, bands at 3 k-points): 1.8 min on 16 vCPUs (Intel Xeon).", "Our DFT code, r²SCAN single point with band energies (20 atoms, 72 k-points, bands at 4 k-points): 21 s on 4 vCPUs (AMD EPYC).", "Our DFT code, r²SCAN DFPT Γ-point phonons, permittivity and Born charges with their ground state (20 atoms, 36 k-points, further k-points of its own for the field's response): 41 s on 16 vCPUs (AMD EPYC).", "pydefect, finite-size charge corrections, 77 runs: 1 to 5 s each on 4 vCPUs, summing to 2.4 min.", "Its runs, timed or not, include those on the perfect crystal, and the semilocal search for the defect's structures."]}}